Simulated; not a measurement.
{"formula": "BaRuZn2Ga", "space_group": "P4/mmm", "property": "relaxed structure and formation energy", "method": {"name": "r²SCAN", "program": "dft", "known_error": "On alloys and other crystals with few anions or none in our tests, it missed measured formation enthalpies by 0.05 eV per atom and volumes by 1.5% on average. Its competing phases and elements may have used any of our builds. Put on one zero, their energies agreed within 0.13 meV per atom in nine of ten, but about one magnetic run in fifty ended in another state."}, "notes": ["A learned potential took the relaxation's first steps, and DFT finished it. No distortion of lower symmetry was looked for, except any that an order of spins or orbitals brings, so the crystal may be unstable against one.", "The hull is built from a list of measured and predicted phases of these elements, in the same method. Most of those were relaxed by a learned potential and then loosely by DFT, which in a few left the potential's cell as it was.", "In our tests the cohesive energies of 22 transition metals missed by 0.4 eV per atom on average, and a compound carries its elements' errors in proportion.", "The states at the Fermi level are averaged over about 0.1 eV.", "Our list of phases has no other structure of this formula, so none was compared."], "values": {"formation_energy_eV_per_atom": -0.337, "energy_above_hull_meV_per_atom": 0, "cohesive_energy_eV_per_atom": 3.16, "band_gap_eV": 0.0, "states_at_fermi_level_per_eV_per_atom": 0.36, "unenhanced_sommerfeld_coefficient_mJ_per_K2_per_mol_of_atoms": 0.85, "density_g_per_cm3": 6.34, "volume_Å3_per_atom": 22.98, "magnetic_order": "none", "dimensions_of_bonding": 3, "is_polar": false, "nearest_neighbours_Å": {"Ru–Ga": 2.39, "Ru–Zn": 2.45, "Ba–Zn": 3.42}, "neighbours": {"Ba": "8 Zn at 3.42 Å and 4 Ga at 3.47 Å [cuboctahedron]", "Ru": "2 Ga at 2.39 Å and 4 Zn at 2.45 Å", "Zn": "2 Ru at 2.45 Å (180° apart), 4 Ba at 3.42 Å and 4 Ga at 3.42 Å", "Ga": "2 Ru at 2.39 Å (180° apart), 8 Zn at 3.42 Å and 4 Ba at 3.47 Å"}, "shortest_distances_of_other_pairs_Å": {"Zn–Zn": 3.47}, "lowest_mixture_of_other_formulas": [{"formula": "BaRuZnGa2", "space_group": "P4/mmm", "share_of_atoms": 0.5, "formation_energy_eV_per_atom": -0.474, "structure_is_from": "OQMD"}, {"formula": "BaZn5", "space_group": "Cmcm", "share_of_atoms": 0.257, "formation_energy_eV_per_atom": -0.26, "structure_is_from": "the Materials Project"}, {"formula": "Ba2Zn3", "space_group": "Immm", "share_of_atoms": 0.143, "formation_energy_eV_per_atom": -0.215, "structure_is_from": "Alexandria"}, {"formula": "Ru", "share_of_atoms": 0.1}], "energy_above_that_mixture_meV_per_atom": -3}, "structure": {"cell": {"a": 4.905, "c": 4.776}, "sites": [["Ba", "1a", 0, 0, 0], ["Ru", "1d", 0.5, 0.5, 0.5], ["Zn", "2e", 0, 0.5, 0.5], ["Ga", "1c", 0.5, 0.5, 0]], "relaxed_in": "r²SCAN", "before_relaxation": {"source": "a calculated one from the Open Quantum Materials Database", "space_group": "P4/mmm", "cell": {"a": 4.952, "c": 4.818}, "sites": [["Ba", "1a", 0, 0, 0], ["Ru", "1d", 0.5, 0.5, 0.5], ["Zn", "2e", 0, 0.5, 0.5], ["Ga", "1c", 0.5, 0.5, 0]]}}, "notes_on_the_results": {"notes": ["The formation energy is relative to bcc Ba, hcp Ru, hcp Zn and α-Ga.", "The relaxed crystal is itself among the listed phases, one from Alexandria.", "No lower state came from starting with parallel or opposed spins."]}, "run_times": {"relaxation_and_ground_state": ["The learned potential PET-MAD, first guess at the structure, which DFT may not use (5 atoms): 10 s on 4 vCPUs (AMD EPYC).", "r²SCAN single point, 11 runs: from 6 s (5 atoms, 250 k-points, light settings) to 18 s (10 atoms, 144 k-points, spin-polarised, light settings) on 4 vCPUs (AMD EPYC), summing to 2.0 min.", "r²SCAN relaxation, 2 runs (5 atoms): 14 s (320 k-points, 5 steps) and 21 s (700 k-points, 4 steps) on 4 vCPUs (AMD EPYC).", "r²SCAN single point with band energies (5 atoms, 392 k-points, bands at 193 k-points): 14 s on 4 vCPUs (AMD EPYC).", "Together these used 12 vCPU-minutes."]}}